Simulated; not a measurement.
{"formula": "TaPd2Se3", "space_group": "P2_1/m", "property": "band gap", "method": {"name": "HSE06, without phonons or spin–orbit coupling, but for the values that name the coupling", "program": "dft", "known_error": "In our tests HSE06 closed several narrow gaps, of up to 0.3 eV, and an optical one of 0.75 eV. A zero can also be false where the real crystal has a lower symmetry."}, "notes": ["The calculation keeps the crystal's symmetry, so it could miss a gap that needs orbitals or charges to order, or atoms to pair."], "structure": {"cell": {"a": 7.22, "b": 3.562, "c": 9.925, "beta": 99.38}, "sites": [["Pd", "2e", 0.0778, 0.25, 0.4232], ["Pd", "2e", 0.6113, 0.25, 0.0889], ["Ta", "2e", 0.2121, 0.25, 0.7035], ["Se", "2e", 0.5572, 0.25, 0.8102], ["Se", "2e", 0.688, 0.25, 0.4687], ["Se", "2e", 0.9644, 0.25, 0.1668]], "relaxed_in": "r²SCAN+rVV10", "starting_structure": "a calculated one from the Alexandria database"}, "values": {"band_gap_eV": 0.0, "band_gap_with_spin_orbit_eV": 0.0}, "ground_state": {"method": "r²SCAN+rVV10", "program": "dft", "energy_above_hull_meV_per_atom": 101, "band_gap_eV": 0.0, "band_gap_with_spin_orbit_eV": 0.0, "magnetic_order": "none"}, "notes_on_the_results": {"notes": ["When HSE06 is made self-consistent with spin–orbit coupling, there is still no gap."]}, "run_times": {"this_property": ["HSE06 single point with band energies (12 atoms, 70 k-points, bands at 13 k-points): 62 s on 16 vCPUs (Intel Xeon).", "HSE06 single point (12 atoms, 70 k-points): 37 s on 16 vCPUs (Intel Xeon).", "r²SCAN+SOC single point with band energies (12 atoms, 120 k-points, with a search for the band edges over many further k-points): 60 s on 16 vCPUs (Intel Xeon).", "HSE06+SOC single point with band energies (12 atoms, 70 k-points, bands at 5 k-points): 9.6 min on 32 vCPUs (Intel Xeon).", "r²SCAN single point (12 atoms, 40 k-points): 17 s on 4 vCPUs (Intel Xeon).", "r²SCAN single point (12 atoms, 360 k-points): 19 s on 16 vCPUs (Intel Xeon).", "r²SCAN single point with band energies (12 atoms, 168 k-points, bands at 266 k-points): 25 s on 16 vCPUs (Intel Xeon).", "Together these used 6.1 vCPU-hours."]}}